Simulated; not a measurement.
{"formula": "Mg6AlSn", "space_group": "Amm2", "property": "orbital make-up of the electronic states", "method": {"name": "r²SCAN, with Löwdin's projections of the states", "program": "our DFT code", "known_error": "In our tests on 61 crystals, our DFT code and VASP agreed within 0.05 eV on a centre and 1 point on a share nine times in ten, but another choice of orbitals often changes a share by 10 to 60% of itself, and typically moves a centre by 0.1 eV, or by 0.3 for an early metal's d and 0.7 for a metal's p."}, "notes": ["Our DFT code projects the states on free atoms' orbitals, made orthogonal by Löwdin's method, and our own script averages over energy, so counts and shares are approximate.", "A shell's centre is the mean energy of the middle 80% of its filled states, over all its element's atoms, and its marks are the means around their 10% and 90% points. Its count includes its share of the bonds, so a formally empty shell has one too.", "Energies are from the Fermi level, and states are counted down to −17 eV. A shell may have gaps between its marks, so its centre is a mean and needn't be a level. Weight in a distant band can pull a mark far out, and the centre too.", "Densities of states are of both spins, and are converged to about 5%, except beside narrow peaks and in dips. Those at the Fermi level are averaged over about 0.1 eV, so beside a steep edge they take in its tail.", "These states are calculated without spin–orbit coupling, which would split Sn 5p."], "caution": "Some of these results are doubtful; see the notes after them.", "values": {"filled_shells": {"Al 3p": {"electrons_per_atom": 3.1, "centre_eV": -2.83, "lower_mark_eV": -6.2, "upper_mark_eV": -0.6}, "Sn 5s": {"electrons_per_atom": 1.7, "centre_eV": -7.44, "lower_mark_eV": -9.1, "upper_mark_eV": -2.5}, "Sn 5p": {"electrons_per_atom": 3.8, "centre_eV": -3.1, "lower_mark_eV": -5.8, "upper_mark_eV": -0.7}}, "states_at_the_fermi_level_per_eV_per_atom": 0.35, "mean_states_per_eV_per_atom_in_ranges_from_the_fermi_level": {"−1.5 to 0 eV": 0.36, "−0.3 to 0 eV": 0.4, "0 to 0.3 eV": 0.33, "0 to 1.5 eV": 0.42}, "shares_at_the_fermi_level_percent": {"Al 3p": 15, "Sn 5p": 15, "Sn 5s": 1, "the rest": 69}, "states_at_the_fermi_level_per_eV_per_atom_of_its_element": {"Al 3p": 0.41, "Sn 5s": 0.036, "Sn 5p": 0.41}}, "structure": {"cell": {"a": 5.067, "b": 6.362, "c": 10.747}, "sites": [["Mg", "2a", 0, 0, 0], ["Mg", "2a", 0, 0, 0.4971], ["Mg", "4d", 0, 0.2421, 0.2464], ["Mg", "4e", 0.5, 0.2497, 0.9162], ["Al", "2b", 0.5, 0, 0.165], ["Sn", "2b", 0.5, 0, 0.6666]], "relaxed_in": "r²SCAN", "starting_structure": "a calculated one from the Alexandria database"}, "ground_state": {"method": "r²SCAN", "program": "our DFT code", "energy_above_hull_meV_per_atom": 91, "magnetic_order": "none"}, "notes_on_the_results": {"notes": ["Within 1.5 eV of the Fermi level the density of states, per eV and atom and averaged over about 0.1 eV, is highest (0.45) at the upper end of that range. Within 1.5 eV of the Fermi level it is lowest (0.32) at +0.10 eV.", "The rest of the states lies in shells that aren't named, such as most elements' outer s, or in no orbital, as between the atoms. At the Fermi level it is so large that the named shells are a poor description. Most metals' empty p shells aren't projected on, so their neighbours' counts and shares take in part of that weight.", "The remaining notes are on the crystal's structure and ground state.", "Another structure of this formula, one from Alexandria in space group P4/mmm, lies 54 meV per atom below the crystal."]}, "run_times": {"this_property": ["Our DFT code, r²SCAN single point with density of states (8 atoms, 7×7×7 k-mesh, 1,872-point k-mesh for the density of states): 16 s on 16 vCPUs (AMD EPYC)."]}}